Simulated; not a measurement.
{"property": "migration barrier of a dopant or an impurity", "host": "La2O3", "host_structure": "hexagonal", "guest": "V", "defect": "interstitial V", "charge": 5, "unpaired_electrons": 0, "choice_of_charge": "A rough first look in r²SCAN tried the charges +5, +4, +3 and +2. This one was taken as the lowest of those over part of the gap. It needn't be the stable one at a given Fermi level.", "definition": "The highest point of the lowest path that was found on which the guest can travel without end in at least one direction, counted from the defect's lowest form (a form is a relaxed local minimum), at a fixed charge and spin. As for diffusion in equilibrium, the path needn't pass through that form, though a guest that starts there has to get out of it first. The guest may take a host atom's site while that atom stays beside it (within 3.3 Å for the lowest form, unless the path has a lower one, and about 4.7 Å on the way, or 0.3 Å more in the larger cell). It leaves out the energy to form the defect, and any trapping at others.", "method": "Plane-wave PAW DFT in our DFT code, on the host's r²SCAN lattice, with the supercell fixed and all atoms free. Forms were relaxed from many starts and joined by climbing-image elastic bands, in r²SCAN at 420 eV, in 90 sites with one mean-value k-point. The search then went on from its low forms and hops in 240 sites with the Γ point. In all it took 144 relaxations and 105 bands in r²SCAN. r²SCAN's barrier is from single points on the deciding structures, at 520 eV with one mean-value k-point. HSE06's adds to each of those the change from r²SCAN to HSE06 in the 90-site cell, where both relaxed the forms and the bands. HSE06 had no search of its own. The barrier has no spin polarisation. Single points at 420 eV, with the searches' k-points, then tested the lowest form and the highest saddle against r²SCAN's triplet and, if that lay under 2.5 eV above, against a start with opposite spins. Warnings about magnetism can come from those. A charged cell has a uniform background, and no correction, which would nearly cancel in a barrier. There is no zero-point, thermal, spin–orbit or added dispersion term.", "known_errors": "Against measured barriers of interstitials, r²SCAN missed 13 in covalent semiconductors, mostly silicon, by 0.11 eV on average (at worst 0.75 too low); 5 of H, Li and He in TiO₂, SnO₂ and In₂O₃ by 0.42 eV on average (at worst 1.15 too low); and 10 loosely measured ones, most in nitrides, by 0.43 eV on average (at worst 1.15 too low). HSE06 did about as well. None was of a halogen or in HfO₂, ZrO₂ or Al₂O₃, and a measured barrier can include trapping or be along a harder direction. The search can miss a lower form or path. A second one, with other random starts and twice the effort, moved 3 of 97 barriers by over 0.1 eV. VASP, on the same structures, came within 0.02 eV of 18 r²SCAN barriers of closed-shell defects in hosts with a gap, on average, and 0.11 at worst.", "doubts": ["Some of these results are doubtful; see the notes after them."], "migration_barrier_eV": {"r2SCAN": 1.29, "HSE06": null}, "r2SCAN_barrier_is_for_travel": "within the (0 0 1) plane", "why_null": {"HSE06": "In the smaller cell the highest point of its hop was an end that had to be held in place, so HSE06's change wasn't taken at a saddle."}, "directions": {"about": "These are r²SCAN's as relaxed, and those by extent count from form A. Directions and planes are in the conventional cell, and stand for their equivalents, which together may span more dimensions than one path does. All but the lowest had a lighter search, and so are upper bounds.", "r2SCAN_barriers_by_extent_of_travel_eV": {"within the (0 0 1) plane": 1.28, "in all three dimensions": 2.72}}, "path": {"about": "Structures and energies here are r²SCAN's as relaxed, before the final single points, and energies count from form A. A letter stands for all of a form's copies by symmetry, and a hop may be taken either way. Up to five of the lowest forms are listed, with those on the path. Other atoms than those named may lie well off their sites.", "forms": {"A": {"r2SCAN_energy_eV": 0.0, "is": "V 0.9 Å from a site of O. Nearest to the guest are 4 O at 1.69 to 1.71 Å."}, "B": {"r2SCAN_energy_eV": 0.39, "is": "V between the sites. Nearest to the guest are 4 O at 1.69 to 1.72 Å."}, "C": {"r2SCAN_energy_eV": 0.41, "is": "V between the sites. Nearest to the guest are 5 O at 1.70 to 1.88 Å."}, "D": {"r2SCAN_energy_eV": 0.7, "is": "V between the sites. Nearest to the guest are 4 O at 1.71 to 1.76 Å."}, "E": {"r2SCAN_energy_eV": 1.05, "is": "V between the sites. Nearest to the guest are 4 O at 1.69 to 1.71 Å."}, "F": {"r2SCAN_energy_eV": 1.07, "is": "V between the sites. Nearest to the guest are 5 O at 1.70 to 1.87 Å."}}, "hops": [{"hop": 1, "between": ["F", "A"], "largest_moves": "O by 1.3 Å and V by 0.8 Å", "r2SCAN_energies_along_it_eV": [1.07, 1.2, 1.28, 1.12, 0.58, 0.23, 0.06, 0.0], "is_the_highest": true}, {"hop": 2, "between": ["F", "B"], "largest_moves": "O by 1.2 Å and V by 0.7 Å", "r2SCAN_energies_along_it_eV": [1.07, 1.17, 1.03, 0.75, 0.48, 0.41, 0.39]}], "a_sequence_of_hops_that_repeats": [1, 2, 2, 1], "at_the_highest_saddle": "Nearest to the guest are 4 O at 1.70 to 1.77 Å."}, "r2SCAN_as_relaxed_by_sites_in_the_supercell_eV": {"90": 1.4, "240": 1.28}, "structures": {"about": "The cells are the host's r²SCAN ones. The atoms are those within 4.5 Å of the guest, in Å from it, as r²SCAN relaxed them. The saddle needn't lie beside the lowest form.", "space_group": "P-3m1 (164)", "conventional_cell_ang": [[3.936, 0.0, 0.0], [-1.968, 3.408, 0.0], [0.0, 0.0, 6.124]], "supercell_ang": [[15.743, 0.0, 0.0], [-7.872, 13.634, 0.0], [0.0, 0.0, 18.372]], "lowest_form": ["V 0.00 0.00 0.00", "O 0.00 0.00 1.68", "O -1.40 -0.81 -0.57", "O 1.40 -0.81 -0.57", "O 0.00 1.61 -0.57", "La 0.00 0.00 -2.74", "La 2.19 -1.26 2.01", "La -2.19 -1.26 2.01", "La 0.00 2.53 2.00", "O 0.00 -2.30 -3.05", "O 2.00 1.15 -3.05", "O -2.00 1.15 -3.05", "O 2.02 -3.30 0.92", "O -2.02 -3.30 0.92", "O 3.87 -0.10 0.91", "O -3.87 -0.10 0.91", "O 1.85 3.40 0.91", "O -1.85 3.40 0.91", "O -2.14 1.24 3.17", "O 2.14 1.24 3.17", "O 0.00 -2.47 3.17", "La 1.95 -3.43 -1.51", "La -1.95 -3.43 -1.51", "La 3.95 0.03 -1.51", "La 2.00 3.41 -1.51", "La -2.00 3.41 -1.51", "La -3.95 0.03 -1.51"], "highest_saddle": ["V 0.00 0.00 0.00", "O -1.48 -0.61 -0.58", "O -0.21 0.28 1.70", "O -0.14 1.68 -0.46", "O 1.27 -0.36 -1.18", "O 1.03 -2.06 0.71", "La -0.43 0.57 -2.73", "La 1.95 -0.70 2.30", "La -2.52 -0.76 1.92", "La -0.36 2.80 1.83", "La 1.52 -2.84 -1.58", "O 3.48 0.36 0.93", "O -0.44 -1.81 -3.19", "O -2.42 -2.86 0.89", "La 3.60 0.49 -1.53", "O -0.46 -2.07 3.33", "O 1.54 1.80 -3.18", "O 1.80 1.73 3.15", "La -2.34 -2.98 -1.55", "O -0.36 -4.04 -0.87", "O 1.49 3.84 0.85", "O -2.45 1.67 -2.99", "O -2.44 1.63 3.09", "La -0.39 -3.95 1.58", "O -4.19 0.37 0.81", "O -2.19 3.80 0.79", "La 1.63 3.86 -1.56"]}, "notes_on_the_results": {"doubts": ["The lowest form's or the saddle's largest moves, in the smaller cell and then in HSE06, add up to over 0.8 Å, so HSE06's value is less sure."]}, "warnings_in_any_run_including_those_set_aside": {"cutoff_below_recommended": "The cutoff of 420 eV is below the recommended 500 eV.", "changed_orbitals": "An atom's p, d or f electrons moved to other orbitals or atoms between two SCF runs.", "neb_end_point": "The first end point has a residual force of 0.743 eV/Å, so the barrier from this end point is underestimated.", "barrier_in_doubt": "The path is highest at an end point, so it has no barrier, to the accuracy of force_tolerance.", "neb_electronic_states": "The barrier may be based on energies from two different electronic states.", "lost_moment": "An atom or the cell lost its initial magnetic moment."}, "run_times": ["a first look at one charge, with several r²SCAN relaxations side by side, in our DFT code (91 atoms): 669 s on 16 vCPUs (AMD EPYC).", "a stretch of the search, which is many r²SCAN relaxations and elastic bands, in our DFT code, 4 runs (91 to 241 atoms): 3,435 to 6,431 s each on 16 vCPUs (AMD EPYC).", "r²SCAN single point, in our DFT code, 2 runs (91 atoms): 45 to 52 s each on 16 vCPUs (AMD EPYC).", "r²SCAN single point, at the higher cutoff and on the finer mesh, in our DFT code, 3 runs (241 atoms): 141 to 164 s each on 16 vCPUs (AMD EPYC).", "relaxations in r²SCAN and then in HSE06, in our DFT code (91 atoms): 132 s on 16 vCPUs (AMD EPYC).", "elastic bands in r²SCAN and then in HSE06, with their ends' relaxations, in our DFT code, 2 runs (91 atoms): 580 to 984 s each on 16 vCPUs (AMD EPYC).", "HSE06 single point, in our DFT code (91 atoms): 101 s on 16 vCPUs (AMD EPYC).", "r²SCAN single points that test a closed shell against spin-polarised states, in our DFT code, 2 runs (91 to 241 atoms): 111 to 520 s each on 16 vCPUs (AMD EPYC).", "r²SCAN and HSE06 single points that test a closed shell against spin-polarised states, in our DFT code (91 atoms): 372 s on 16 vCPUs (AMD EPYC)."]}